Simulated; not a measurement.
{"formula": "MnO2", "space_group": "P4_2/mnm", "property": "magnetic ordering temperature, exchange couplings and magnons", "method": {"name": "r²SCAN linear response, with a classical Monte Carlo", "program": "The DFT code and UppASD 6.0.2"}, "notes": ["These values belong to the calculated collinear order, which may well not be the real one, and another order would have others.", "The spins are turned slightly, with all the electrons free to relax, and the energy is mapped on E = −Σ J e·e over pairs of unit vectors, so a positive J favours parallel spins.", "The response leaves out the U with which the crystal was relaxed.", "The model leaves out anisotropy, which can hold a collinear order against a small gain.", "The Curie–Weiss temperature is much rougher than an ordering temperature, and can have the wrong sign where couplings compete.", "A coupling's neighbours are the number of such pairs that an atom of its first site has, on average.", "With the same couplings, quantum spins S would have mean-field and Curie–Weiss temperatures (S + 1)/S times as large as these classical ones.", "The remaining notes are on the crystal's structure and ground state.", "In our tests on oxides, the gap in r²SCAN with a U missed measured ones by 0.5 eV on average, and was about as often too wide as too narrow.", "r²SCAN+U can choose the wrong magnetic order, or give one to a crystal that really has none."], "caution": "Some of these results are doubtful; see the notes after them.", "structure": {"cell": {"a": 4.387, "c": 2.879}, "sites": [["Mn", "2a", 0, 0, 0], ["O", "4f", 0.3052, 0.3052, 0]], "relaxed_in": "r²SCAN+U (U = 1.7 eV on Mn)", "starting_structure": "a measured one from the Crystallography Open Database"}, "values": {"neel_temperature_K": null, "mean_field_temperature_K": null, "curie_weiss_temperature_K": -196, "model_keeps_the_order": false, "magnon_bandwidth_meV": null, "mean_spins_with_what_they_induce_μB": {"Mn": 2.88}, "chief_couplings": [{"pair": "Mn–Mn", "distance_Å": 2.88, "neighbours": 2, "spins": "parallel", "J_meV": -3.0}, {"pair": "Mn–Mn", "distance_Å": 3.42, "neighbours": 8, "spins": "opposed", "J_meV": -5.05}, {"pair": "Mn–Mn", "distance_Å": 4.39, "neighbours": 4, "spins": "parallel", "J_meV": -0.28}, {"pair": "Mn–Mn", "distance_Å": 5.25, "neighbours": 8, "spins": "parallel", "J_meV": -0.65}, {"pair": "Mn–Mn", "distance_Å": 5.32, "neighbours": 8, "spins": "opposed", "J_meV": 0.64}, {"pair": "Mn–Mn", "distance_Å": 5.76, "neighbours": 2, "spins": "parallel", "J_meV": -0.79}, {"pair": "Mn–Mn", "distance_Å": 6.2, "neighbours": 2, "spins": "parallel", "J_meV": -1.63}, {"pair": "Mn–Mn", "distance_Å": 6.2, "neighbours": 2, "spins": "parallel", "J_meV": 0.38}]}, "measured": ["The measured magnetic order is antiferromagnetic, in a screw-type helix, at low temperature (quoted by Mahajan et al., arXiv:2106.00520, 2021).", "The measured Néel temperature is 92.7 K, by muon spin rotation, on a polycrystal (Okabe et al., arXiv:2401.02109, 2024).", "A real order can be non-collinear, or repeat over a longer distance than any of the few arrangements that are calculated.", "Measured: Curie-Weiss temperature -783 K (β (rutile), single crystal, Curie-Weiss fit above the Néel temperature, magnetic susceptibility)."], "ground_state": {"method": "r²SCAN+U", "program": "dft", "energy_above_hull_meV_per_atom": 0, "magnetic_order": "antiferromagnetic"}, "notes_on_the_results": {"notes": ["In this calculation it is an insulator, with a gap of 0.44 eV. That is judged on a k-mesh, between whose points so narrow a gap may close.", "All of one atom's couplings add up to: Mn +20.5 meV. In such a sum each counts as positive where it favours this order. The model fades them out between 7 and 14 Å, and each sum is of the faded ones, though the chief couplings are given whole. In the model, parallel spins lie 36 meV per spin above this order, with the structure held.", "Cooled in UppASD, the model ends in a spiral or canted state, 5.0 meV per spin below this order. That gain is 32.9% of the cooled state's energy. In that state the Mn–Mn pairs at 3.42 Å that are opposed in this order have a mean cosine of −0.71, and the Mn–Mn pairs at 5.32 Å that are opposed in this order have a mean cosine of +0.71.", "In a classical Monte Carlo (UppASD) the cooled state orders at 78 K, against 118 K in mean field. Since that state isn't the collinear order that was calculated, neither of its temperatures is given as a value. Couplings from small turns may not hold so far from the calculated order, so they suggest only that turning some spins would lower it.", "The response is on a k-mesh of 512 points, with a smearing of 0.05 eV.", "For Cr, Mn, Fe and Ni, r²SCAN's couplings are usually too strong (judging by Alaei et al., arXiv:2504.15764). Classical spins order too low, which partly hides that in the temperature."]}, "run_times": {"this_property": ["r²SCAN single point (6 atoms, 250 k-points, spin-polarised, light settings): 5 s on 4 vCPUs (AMD EPYC).", "r²SCAN single point with exchange couplings (6 atoms, 512 k-points, spin-polarised): 3.1 min on 4 vCPUs (Intel Xeon).", "UppASD, classical Heisenberg Monte Carlo temperature scan with the model's ground state (2 spins and 420 couplings per cell, supercells of some thousands of spins): 2.5 min on 2 vCPUs (AMD EPYC).", "Together these used 18 vCPU-minutes."]}}